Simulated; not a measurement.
{"formula": "Ni3Sn4", "space_group": "R-3m", "property": "vacancy", "of": {"defect": "Ni vacancy", "site": ["Ni", "6c", 0, 0, 0.0951], "charge": 0}, "method": {"name": "r²SCAN supercell, relaxed in a fixed cell", "program": "dft", "known_error": "In 25 pure metals the vacancy's energy was 0.3 eV from the measured one on average and up to 1.1 eV off; no alloy or metallic compound was checked, and of magnetic compounds only two oxides, whose O vacancies were 0.3 and 0.9 eV too high."}, "notes": ["It is in a supercell of 49 atoms that repeats every 10.8 Å.", "In the compound the chemical potential of Ni is at most its element's, and wherever it is lower, the vacancy costs less by as much.", "An element's sites are numbered in the order in which the structure lists them.", "The values leave out spin–orbit coupling.", "The remaining notes are on the crystal's structure and ground state.", "r²SCAN puts grey tin, the reference for Sn, about 0.1 eV per atom too far below white tin, the metal (against the real difference in Mehl et al., arXiv:2010.07168). So a metal's formation energy can be about 0.1 eV too high for each Sn atom, as our fit to measured intermetallics also finds, with a wide scatter. That changes its energy above the hull only where elemental Sn is a competing phase."], "caution": "The crystal's structure or ground state is in some doubt; see the notes after the results.", "structure": {"cell": {"a": 4.1, "c": 26.272}, "sites": [["Ni", "3a", 0, 0, 0], ["Ni", "6c", 0, 0, 0.0951], ["Sn", "6c", 0, 0, 0.2014], ["Sn", "6c", 0, 0, 0.3789]], "relaxed_in": "r²SCAN", "starting_structure": "a calculated one from the Alexandria database"}, "values": {"formation_energy_with_its_atom_put_in_its_element_eV": 1.0, "the_same_with_no_atom_moved_eV": 1.11, "element_as": "ferromagnetic fcc Ni (space group Fm-3m)", "change_of_net_moment_muB": 0.0}, "ground_state": {"method": "r²SCAN", "program": "dft", "energy_above_hull_meV_per_atom": 12, "magnetic_order": "none"}, "notes_on_the_results": {"notes": ["Of the sites that DFT relaxed, the cheapest is Ni2.", "Relaxing moves the nearest atoms: 1 Ni by under 0.01 Å; 7 Sn by between 0.11 Å inwards and 0.06 Å outwards.", "A learned potential (PET-OMat) gave DFT its first guesses, and found no other low minimum by pushing the atoms around this vacancy. Also relaxed: Ni1, 0.01 eV higher (its largest move is Ni's 0.04 Å).", "The remaining notes are on the crystal's structure and ground state.", "Another structure of this formula, a measured one (COD 2106093) in space group C2/m, lies 5 meV per atom below the crystal."]}, "run_times": {"this_property": ["The learned potential PET-OMat, relaxations of a supercell with a vacancy (48 atoms, 2 defect positions): 44 s on 16 vCPUs (AMD EPYC).", "r²SCAN relaxation in a fixed cell, 3 runs (16 k-points): from 15 s (48 atoms, 4 steps) to 25 s (49 atoms, 4 steps) on 16 vCPUs (AMD EPYC), summing to 65 s.", "r²SCAN single point, 9 runs: from 12 s (48 atoms, 16 k-points) to 1.8 min (48 atoms, 162 k-points) on 16 vCPUs (AMD EPYC), summing to 5.7 min.", "r²SCAN single point (7 atoms, 112 k-points): 7 s on 4 vCPUs (AMD EPYC).", "Together these used 2.0 vCPU-hours.", "Its runs, timed or not, include those on the perfect crystal, but not any shared ones behind its element's energy."]}}